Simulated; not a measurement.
{"property": "formation energy and charge levels of a defect in a 2D semiconductor or insulator", "host": "monolayer phosphorene (black phosphorus)", "formula": "P", "defect": "S on a site of P beside a vacancy on a site of P across the layer", "symbol": "S_P–v_P(across)", "series": ["Atoms on a site of P, beside a vacancy on a site of P across the layer, in monolayer phosphorene, with what is put in changing", "Monolayers with S on the site of an atom beside a vacancy on the site of an atom across the layer, with the host changing"], "method": "Plane-wave PAW DFT in our DFT code, on a free-standing monolayer that repeats only in its plane, with no symmetry and no vibrations. r²SCAN+rVV10 made 88 rough relaxations in a cell of 48 sites at one k-point, from different sites, remade bonds, random moves and net spins, and from the lowest neutral shapes among 120 relaxations in a learned potential. The search had no starts from the learned potential PET-MAD. In 3,051 other cases its starts gave a neutral form over 0.1 eV (4% of a typical gap) below the other first starts' in 1.0%, and such a form of another defect in 2.4%. That test covered only neutral states. r²SCAN+rVV10 relaxed the lowest few at each charge in the main cell of 144 sites at Γ, and HSE06, which has no dispersion here, relaxed the lowest few of those, and each charge's shape at the next. r²SCAN+rVV10 also tried HSE06's lowest. rev-vdW-DF2 relaxed only r²SCAN+rVV10's lowest, or failing that HSE06's. Each of these three functionals has its own lattice, which is held. Forces were brought under 0.025 eV/Å. The charges from −2 to +2 were tried. The screened hybrid is a single point on HSE06's structure. It is r²SCAN with a share of exact exchange that follows the sheet's calculated screening, from 7% at short range to 100% at long range. Spin–orbit coupling is only in the values that name it, which are single points with any moment along the normal. Each listed charge's lowest state in the main cell was tested by our DFT code's search for lower electronic states. A charged cell is corrected to a lone defect by our own form of the dielectric-slab correction (after Komsa and others, Phys. Rev. X 4, 031044), with r²SCAN+rVV10's static polarisabilities and the far atoms' potentials.", "lab_check_and_known_error": "This kind missed its lab check for levels, sites and ionisation energies, and passed it for the type of doping. The levels were measured by tunnelling in Mo and W dichalcogenides on substrates, while these sheets are free, and are themselves uncertain by 0.1 to 0.35 eV. With spin–orbit shifts added, HSE06's one-electron levels missed 21 measured depths by 0.30 eV on average (14% of the gap, against a mark of 10%), mostly by being shallower, and ordered 87% of clearly different pairs rightly. Its charge transition levels missed 12 by 0.29 eV (15%), the screened hybrid's by 0.27 (14%), and both ordered only 55% rightly. HSE06 had the measured type of doping in 24 of 26 cases, and the site, shape or spin in 10 of 14, some of them measured on thicker crystals, and two hosts' ionisation energies missed by 3% on average. Before doubtful measurements were set aside those were 25 of 29, 10 of 15 and, for three hosts, 6%. No formation energy was checked against a measurement. In r²SCAN+rVV10, and mostly in Mo and W dichalcogenides, a cell about twice as large moved formation energies and levels by 0.02 eV on average (under 1% of the mean energy or gap), though a shallow carrier's can move by 0.2. In that functional VASP repeated 49 formation energies to 0.02 eV on average (0.7% of their mean size), and 99 levels to under 0.01 eV (0.3% of the gap). In 59 cases from across this kind, a search with three times the starts found an HSE06 state that was over 0.1 eV lower (4% of a typical gap) at 10 of 195 charges, by up to 0.85 eV, though at none in a Mo or W dichalcogenide.", "definitions": "A defect counts as named while its guests stay near their sites and no other atom leaves its own by most of a bond. Other defects of the same atoms, such as swaps, weren't searched in full. Charge transition levels are thermodynamic, between the lowest shapes and spins found at each charge, and include the weakly screened energy of charging a sheet in vacuum. Of the band gaps, only the screened hybrid's and G₀W₀'s have that energy too, so a level just beyond another method's edge (a negative depth) can be inside a free sheet's gap. The screened hybrid's depths can be a few tenths of an eV too large, as its gap is mostly wider than G₀W₀'s and lacks spin–orbit coupling. A substrate or a dielectric would narrow the gap, and make donors and acceptors shallower. A carrier spreads over the cell if its mean weight on the outer half of the atoms is over 60% of that on all. A charge that is only such a carrier isn't counted, and a method that doesn't hold a charge has no value for its levels. A defect that is positive at mid-gap acts as a donor, and one that is negative as an acceptor, while a neutral one may still be a deep trap. There two charges are given where a level lies within 0.1 eV, and a neutral defect's spread carrier counts as given up. The screening length is 2π times the in-plane polarisability. One-electron levels are Kohn–Sham eigenvalues above that method's valence band, aligned by the far atoms with no charge correction. They're among the ten bands on either side of the last filled one, less those that spread over the cell. Without spin or spin–orbit coupling each holds two electrons. HSE06's solid reservoirs have r²SCAN+rVV10's cells, which are scaled to its own minimum unless they hold layers, chains or molecules. In a limit that is rich in one of the host's elements, the monolayer sets the other's, and no further compound is considered. A method in which the monolayer is unstable against its elements has no such limits. Heights count from the bent sheet, and nearest atoms are in Å from the defect's middle, with z along the normal. Moments are Hirshfeld's. A small v is a vacancy.", "notes": ["In HSE06 the level to the charge +2 lies well inside the valence band, and isn't listed.", "In r²SCAN+rVV10 the level to the charge -2 lies well inside the conduction band, and isn't listed.", "In the screened hybrid the charge +1 is stable over less than 0.15 eV, which is within the method's error."], "host_values": {"lattice_constants_Å": {"HSE06": [3.284, 4.583], "r²SCAN+rVV10": [3.288, 4.587], "rev-vdW-DF2": [3.309, 4.541]}, "bonds_in_HSE06_Å": {"P–P": [2.2, 2.23]}, "band_gap_eV": {"HSE06": 1.6, "screened hybrid": 2.15, "r²SCAN+rVV10": 1.03, "rev-vdW-DF2": 0.78, "r²SCAN+rVV10 with spin–orbit coupling": 1.03, "G₀W₀ from r²SCAN, on HSE06's structure": 2.18}, "valence_band_from_the_vacuum_eV": {"HSE06": -5.46, "screened hybrid": -5.76, "r²SCAN+rVV10": -5.2, "rev-vdW-DF2": -5.16, "r²SCAN+rVV10 with spin–orbit coupling": -5.2}, "static_screening_length_in_r²SCAN+rVV10_Å": 32.4}, "formation_energy_when_neutral_eV": {"caution": "Some of these results are doubtful; see the notes after them.", "from α-S and black P": {"HSE06": 1.78, "r²SCAN+rVV10": 1.64, "rev-vdW-DF2": 1.4}, "with P from the monolayer itself": {"HSE06": 1.8, "r²SCAN+rVV10": 1.83, "rev-vdW-DF2": 1.61}, "notes_on_the_results": {"caution": ["The defect overlaps its images, so this value depends on the cell's size. In r²SCAN+rVV10 it moves by +0.12 eV from Γ to the zone's boundary."]}}, "energy_to_part_it_into_its_two_neutral_defects_eV": {"HSE06": 0.96, "r²SCAN+rVV10": 0.88, "rev-vdW-DF2": 0.86}, "charge_with_the_Fermi_level_at_mid_gap": {"HSE06": "0", "screened hybrid": "0", "r²SCAN+rVV10": "0", "rev-vdW-DF2": "0"}, "charges_stable_within_the_gap": {"HSE06": [0, -1], "screened hybrid": [1, 0, -1]}, "charge_transition_levels": [{"transition": "(+1/0)", "caution": "Some of these results are doubtful; see the notes after them.", "from_the_vacuum_eV": {"HSE06": -5.7, "screened hybrid": -5.7, "r²SCAN+rVV10": -5.68, "rev-vdW-DF2": -5.73, "r²SCAN+rVV10 with spin–orbit coupling": -5.68}, "above_the_valence_band_eV": {"HSE06": -0.24, "screened hybrid": 0.05, "r²SCAN+rVV10": -0.49, "rev-vdW-DF2": -0.57, "r²SCAN+rVV10 with spin–orbit coupling": -0.49}, "below_the_conduction_band_eV": {"HSE06": 1.84, "screened hybrid": 2.1, "r²SCAN+rVV10": 1.52, "rev-vdW-DF2": 1.36, "r²SCAN+rVV10 with spin–orbit coupling": 1.52}, "notes_on_the_results": {"caution": ["At the charge +1 the carrier is lower when spread over the cell in r²SCAN+rVV10, where a higher state that holds it is counted."]}}, {"transition": "(0/-1)", "from_the_vacuum_eV": {"HSE06": -4.41, "screened hybrid": -4.51, "r²SCAN+rVV10": -4.48, "rev-vdW-DF2": -4.42, "r²SCAN+rVV10 with spin–orbit coupling": -4.48}, "above_the_valence_band_eV": {"HSE06": 1.05, "screened hybrid": 1.25, "r²SCAN+rVV10": 0.71, "rev-vdW-DF2": 0.74, "r²SCAN+rVV10 with spin–orbit coupling": 0.71}, "below_the_conduction_band_eV": {"HSE06": 0.55, "screened hybrid": 0.91, "r²SCAN+rVV10": 0.32, "rev-vdW-DF2": 0.04, "r²SCAN+rVV10 with spin–orbit coupling": 0.32}}], "agreement_of_the_methods": "HSE06, r²SCAN+rVV10 and rev-vdW-DF2 agree on the sign of the formation energy from the elements, and span 0.38 eV, or 21% of the largest. HSE06, screened hybrid, r²SCAN+rVV10 and rev-vdW-DF2 agree on its charge at mid-gap. From the vacuum, the 4 functionals' (+1/0) levels span 0.05 eV, or 3% of HSE06's gap. From the vacuum, the 4 functionals' (0/-1) levels span 0.10 eV, or 6% of HSE06's gap.", "states": [{"charge": 1, "method": "HSE06", "net_spin_μB": 1, "structure": "One S lies 0.30 Å inwards and 0.13 Å sideways from a site of P, with 2 P at 2.15 Å. A site of P is empty, and around it P–P is 3.55 Å, against 3.28 Å in the perfect sheet. The two sites are 2.24 Å apart. Of the host's atoms, these have drawn together: P–P from 3.50 to 2.21 Å. The sheet bends by 0.3 Å across the cell.", "largest_moments_μB": ["P 0.59", "P 0.06", "P 0.06"], "Bader_charges_e": ["S -0.67"], "one_electron_levels_in_the_gap_eV": {"HSE06": ["1.05: up, empty, 99% on P", "1.55: up, empty, 99% on P", "0.71: down, empty, 96% on P", "1.06: down, empty, 99% on P", "1.56: down, empty, 99% on P"], "r²SCAN+rVV10 with spin–orbit coupling": ["0.29: empty", "0.55 (×2): empty"]}, "charge_correction_eV": 0.61, "nearest_atoms": ["S 0.02 0.47 0.66", "P -1.62 1.81 0.98", "P 1.62 1.86 1.01", "P -1.59 -1.99 -1.17", "P 1.95 -2.28 -1.03", "P -3.23 0.28 0.94", "P -3.24 -0.54 -1.16", "P 3.21 -0.43 -1.12", "P 3.25 0.34 0.98", "P 1.66 2.68 -1.07", "P -1.65 2.65 -1.09"], "next_states_found": [{"higher_by_eV": {"HSE06": 0.18}, "net_spin_μB": 1, "structure": "One S lies 1.00 Å inwards and 0.60 Å sideways from a site of P, with 2 P at 2.15 Å. From it, that site's other neighbours are 1 P at 3.16 Å. A site of P is empty, and around it P–P is 3.58 Å, against 3.28 Å in the perfect sheet. The two sites are 2.24 Å apart. Of the host's atoms, these have drawn together: P–P from 3.50 to 2.21 Å. The sheet bends by 0.4 Å across the cell."}, {"higher_by_eV": {"HSE06": 0.69}, "net_spin_μB": 1, "structure": "One S lies 1.04 Å inwards and 0.50 Å sideways from a site of P, with 2 P at 2.14 and 2.16 Å. From it, that site's other neighbours are 1 P at 3.33 Å. A site of P is empty, and around it P–P is 3.56 Å, against 3.28 Å in the perfect sheet. The two sites are 2.24 Å apart. Of the host's atoms, these have drawn together: P–P from 3.50 to 2.21 Å and P–P from 3.50 to 2.22 Å. The sheet bends by 0.5 Å across the cell."}]}, {"charge": 0, "method": "HSE06", "net_spin_μB": 0, "structure": "One S lies 0.30 Å sideways from a site of P, with 2 P at 2.14 Å. A site of P is empty, and around it P–P is 2.59 Å, against 3.28 Å in the perfect sheet. The two sites are 2.24 Å apart. The sheet bends by 0.2 Å across the cell.", "Bader_charges_e": ["S -0.68"], "one_electron_levels_in_the_gap_eV": {"HSE06": ["1.17: empty, 99% on P"], "r²SCAN+rVV10 with spin–orbit coupling": ["0.52 (×2): empty"]}, "nearest_atoms": ["S 0.00 0.56 1.24", "P 1.29 -2.17 -0.90", "P -1.30 -2.18 -0.90", "P -1.66 1.90 1.34", "P 1.66 1.90 1.34", "P -2.93 -0.55 -0.85", "P 2.93 -0.55 -0.85", "P 3.16 0.26 1.23", "P -3.16 0.27 1.23", "P 1.62 2.57 -0.80", "P -1.62 2.57 -0.80"], "next_states_found": [{"higher_by_eV": {"HSE06": 0.1}, "net_spin_μB": 2, "structure": "One S lies 0.28 Å inwards and 0.12 Å sideways from a site of P, with 2 P at 2.14 Å. A site of P is empty, and around it P–P is 3.28 Å, against 3.28 Å in the perfect sheet. The two sites are 2.24 Å apart."}, {"higher_by_eV": {"HSE06": 0.43}, "net_spin_μB": 0, "structure": "One S lies 0.40 Å inwards and 0.17 Å sideways from a site of P, with 2 P at 2.15 Å. A site of P is empty, and around it P–P is 3.47 Å, against 3.28 Å in the perfect sheet. The two sites are 2.24 Å apart. Of the host's atoms, these have drawn together: P–P from 3.50 to 2.22 Å. The sheet bends by 0.3 Å across the cell."}]}, {"charge": -1, "method": "HSE06", "net_spin_μB": 1, "structure": "One S lies 0.16 Å inwards and 0.21 Å sideways from a site of P, with 2 P at 2.13 Å. A site of P is empty, and around it P–P is 3.15 Å, against 3.28 Å in the perfect sheet. The two sites are 2.24 Å apart. The sheet bends by 0.2 Å across the cell.", "largest_moments_μB": ["P 0.33", "P 0.33"], "Bader_charges_e": ["S -0.64"], "one_electron_levels_in_the_gap_eV": {"HSE06": ["0.13: up, filled, 96% on P", "0.43: up, filled, 99% on P", "0.49: down, filled, 95% on P, 5% on S", "1.59: down, empty, 99% on P"], "r²SCAN+rVV10 with spin–orbit coupling": ["0.12: filled", "0.36 (×2): filled"]}, "charge_correction_eV": 0.6, "nearest_atoms": ["S 0.00 0.52 0.98", "P 1.64 1.86 1.21", "P -1.64 1.86 1.21", "P 1.57 -2.04 -1.05", "P -1.57 -2.04 -1.05", "P -3.17 -0.53 -0.93", "P 3.17 -0.53 -0.93", "P 3.22 0.29 1.15", "P -3.22 0.30 1.15", "P 1.64 2.60 -0.89", "P -1.64 2.60 -0.89"], "next_states_found": [{"higher_by_eV": {"HSE06": 0.29}, "net_spin_μB": 1, "structure": "One S lies 1.04 Å inwards and 0.49 Å sideways from a site of P, with 2 P at 2.19 Å. From it, that site's other neighbours are 1 P at 2.86 Å. A site of P is empty, and around it P–P is 3.15 Å, against 3.28 Å in the perfect sheet. The two sites are 2.24 Å apart. The sheet bends by 0.2 Å across the cell."}]}], "lowest_neutral_shapes_of_the_search": [{"method": "r²SCAN+rVV10, roughly, in the small cell", "above_the_lowest_eV": 0.0, "net_spin_μB": 0, "structure": "One S lies 0.07 Å inwards and 0.23 Å sideways from a site of P, with 2 P at 2.14 Å. A site of P is empty, and around it P–P is 3.05 Å, against 3.29 Å in the perfect sheet. The two sites are 2.26 Å apart."}, {"method": "r²SCAN+rVV10, roughly, in the small cell", "above_the_lowest_eV": 0.33, "net_spin_μB": 0, "structure": "One S lies 0.34 Å inwards and 0.20 Å sideways from a site of P, with 2 P at 2.14 and 2.16 Å. A site of P is empty, and around it P–P is 3.46 Å, against 3.29 Å in the perfect sheet. The two sites are 2.25 Å apart. Of the host's atoms, these have drawn together: P–P from 3.51 to 2.22 Å. The sheet bends by 0.2 Å across the cell."}, {"method": "r²SCAN+rVV10, roughly, in the small cell", "above_the_lowest_eV": 0.36, "net_spin_μB": 2, "structure": "One S lies 1.04 Å inwards and 0.54 Å sideways from a site of P, with 2 P at 2.16 Å. From it, that site's other neighbours are 1 P at 3.16 Å. A site of P is empty, and around it P–P is 3.37 Å, against 3.29 Å in the perfect sheet. The two sites are 2.25 Å apart."}, {"method": "r²SCAN+rVV10, roughly, in the small cell", "above_the_lowest_eV": 0.8, "net_spin_μB": 0, "structure": "One S lies 0.95 Å inwards and 0.44 Å sideways from a site of P, with 2 P at 2.25 and 2.28 Å. From it, that site's other neighbours are 1 P at 2.55 Å. A site of P is empty, and around it P–P is 3.06 Å, against 3.29 Å in the perfect sheet. The two sites are 2.25 Å apart."}], "run_times": ["r²SCAN+rVV10 single point in our DFT code (48 atoms): 12 s on 4 vCPUs (AMD EPYC).", "r²SCAN+rVV10 rough relaxations of the search, up to eight in turn, in our DFT code, 20 runs (47 atoms): 29 to 678 s each on 4 vCPUs (AMD EPYC 9755).", "relaxations with a learned potential, and not DFT (47 atoms): 2 s on one shared H100.", "r²SCAN+rVV10 single point in our DFT code, 6 runs (143 to 144 atoms): 32 to 179 s each on 16 vCPUs (AMD EPYC, AMD EPYC 9755).", "r²SCAN+rVV10 relaxation in our DFT code, 14 runs (143 atoms): 142 to 567 s each on 16 vCPUs (AMD EPYC 9755).", "HSE06 single point in our DFT code (144 atoms): 13 s on one H200.", "HSE06 relaxation in our DFT code, 14 runs (143 atoms): 14 to 33 s each on one H100.", "HSE06 search for a lower electronic state in our DFT code, 4 runs (143 atoms): 28 to 64 s each on one H100.", "r²SCAN+rVV10 search for a lower electronic state in our DFT code, 5 runs (143 atoms): 320 to 1,097 s each on 16 vCPUs (AMD EPYC 9755).", "screened hybrid single point in our DFT code (144 atoms): 35 s on one H200.", "screened hybrid single point with a search for a lower electronic state in our DFT code, 4 runs (143 atoms): 36 to 95 s each on one H100.", "rev-vdW-DF2 single point in our DFT code (144 atoms): 20 s on 16 vCPUs (AMD EPYC).", "rev-vdW-DF2 relaxation with a search for a lower electronic state in our DFT code, 4 runs (143 atoms): 141 to 365 s each on 16 vCPUs (AMD EPYC 9755, Intel Xeon Platinum 8488C).", "r²SCAN+rVV10 spin–orbit single point in our DFT code (144 atoms): 10 s on one H100.", "r²SCAN+rVV10 spin–orbit single point with a search for a lower electronic state in our DFT code, 4 runs (143 atoms): 13 to 32 s each on one H100."]}